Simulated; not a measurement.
{"formula": "MnSnO4", "space_group": "Cmmm", "property": "phonon spectrum", "method": {"name": "harmonic phonons by finite displacements in r²SCAN+U", "program": "The DFT code for the forces and phonopy 4.13 for the dynamical matrices, with our own scripts for the force constants, their interpolation and the sums", "known_error": "In our tests of r²SCAN on magnetic insulators, mostly with a U, the highest optical frequency at Γ, without any longitudinal shift, was typically 1% from the measured one and at worst 35% (17 crystals), and the entropy, which lacks the spins' part, up to 22% too low (4). Those tests had phonopy's usual interpolation, and not this one, which hasn't been tested against measurement. It's least sure for the softest sound waves, which it can make too stiff or too soft, and so for the displacements, above all in layers, chains or molecules."}, "notes": ["The force constants are from frozen waves at 10 distinct wavevectors, on a superlattice that is at least 9 Å across. One further wave was calculated apart, and the interpolation doesn't use it.", "Its magnetic state has less symmetry than its space group, as has any distortion that comes with it, which can split modes, and where it makes two kinds of one named point, the softer is listed.", "The LO–TO splitting is from Born charges and ε∞ found by perturbation theory with PBEsol+U, on the crystal as relaxed in PBEsol+U, with a U of 3.9 eV on Mn, so the longitudinal modes and the highest frequency are less sure than the rest.", "On a superlattice under 10 Å across the displacements may be off by 5% or more, since it has few of the long waves on which they rest.", "The sums over the modes are given whether or not the crystal survives to each temperature, and leave out anharmonicity, thermal expansion and the spins' part.", "An instability between the calculated wavevectors could be missed, as could a weak one to a uniform strain.", "The Debye temperature is that of a Debye spectrum with the same mean frequency, and can lie far from the usual one, which rests on the sound waves.", "Wavevectors q are in the reciprocal axes of the conventional cell.", "The values leave out spin–orbit coupling.", "The remaining notes are on the crystal's structure and ground state.", "In our tests on oxides, the gap in r²SCAN with a U missed measured ones by 0.5 eV on average, and was about as often too wide as too narrow.", "r²SCAN+U can choose the wrong magnetic order, or give one to a crystal that really has none."], "structure": {"cell": {"a": 6.43, "b": 6.527, "c": 3.059}, "sites": [["Mn", "2a", 0, 0, 0], ["Sn", "2c", 0.5, 0, 0.5], ["O", "4g", 0.2937, 0, 0], ["O", "4j", 0, 0.1817, 0.5]], "relaxed_in": "r²SCAN+U (U = 1.7 eV on Mn)", "starting_structure": "a calculated one, made by putting other elements into a structure from the Materials Project or the Crystallography Open Database and relaxing it with the learned potential PET-OMat"}, "values": {"has_imaginary_modes": false, "highest_frequency_cm-1": 798, "optical_frequencies_at_gamma_cm-1": [114, 196, 244, 268, 336, 389, 414, 422, 467, 528, 576, 598, 618, 657, 781], "frequencies_at_zone_boundary_cm-1": {"q = (1, 0, 1/2)": [96, 170, 174, 239, 278, 285, 301, 327, 343, 419, 480, 490, 544, 561, 572, 634, 706, 755], "q = (1, 0, 0)": [105, 109, 115, 188, 221, 265, 266, 299, 345, 430, 450, 474, 530, 569, 587, 626, 733, 780], "q = (0, 0, 1/2)": [119, 153, 237, 273, 282, 297, 315, 324, 326, 393, 435, 541, 543, 564, 614, 624, 698, 743], "q = (1/2, 1/2, 1/2)": [121, 148, 206, 250, 259, 284, 292, 298, 384, 422, 458, 499, 522, 635, 657, 660, 666, 724], "q = (1/2, 1/2, 0)": [125, 158, 158, 190, 206, 221, 248, 318, 368, 417, 430, 466, 548, 582, 595, 658, 764, 786]}, "dispersion_cm-1": {"(ζ, 0, 0)": {"ζ = 0": [0, 0, 0, 114, 196, 244, 287, 336, 389, 422, 434, 467, 528, 598, 618, 657, 776, 781], "ζ = 1/4*": [39, 63, 107, 137, 186, 249, 275, 335, 384, 424, 427, 468, 536, 592, 619, 652, 767, 793], "ζ = 1/2*": [76, 115, 164, 179, 192, 232, 253, 329, 372, 425, 428, 470, 548, 580, 620, 632, 754, 798], "ζ = 3/4*": [104, 119, 153, 174, 213, 250, 253, 315, 354, 430, 439, 473, 539, 583, 593, 624, 739, 787], "ζ = 1": [105, 109, 115, 188, 221, 265, 266, 299, 345, 430, 450, 474, 530, 569, 587, 626, 733, 780]}, "(0, ζ, 0)": {"ζ = 0": [0, 0, 0, 114, 196, 268, 326, 338, 389, 414, 422, 467, 528, 576, 598, 657, 698, 781], "ζ = 1/4*": [37, 49, 103, 133, 195, 270, 316, 329, 373, 425, 426, 465, 529, 582, 598, 643, 713, 784], "ζ = 1/2*": [72, 85, 170, 181, 192, 266, 271, 332, 345, 433, 439, 462, 530, 587, 596, 628, 729, 788], "ζ = 3/4*": [96, 104, 158, 189, 204, 260, 269, 315, 338, 433, 447, 468, 531, 577, 591, 624, 733, 784], "ζ = 1": [105, 109, 115, 188, 221, 265, 266, 299, 345, 430, 450, 474, 530, 569, 587, 626, 733, 780]}, "(0, 0, ζ)": {"ζ = 0": [0, 0, 0, 114, 198, 244, 268, 336, 389, 414, 467, 528, 563, 576, 618, 657, 661, 781], "ζ = 1/8*": [55, 66, 117, 138, 230, 245, 261, 330, 383, 406, 465, 544, 565, 581, 606, 646, 677, 776], "ζ = 1/4*": [102, 112, 188, 220, 247, 253, 296, 315, 366, 385, 453, 564, 564, 583, 594, 635, 692, 764], "ζ = 3/8*": [123, 136, 240, 247, 270, 293, 295, 339, 354, 361, 438, 553, 555, 568, 615, 621, 697, 750], "ζ = 1/2": [119, 153, 237, 273, 282, 297, 315, 324, 326, 393, 435, 541, 543, 564, 614, 624, 698, 743]}}, "density_of_states": {"bin_width_cm-1": 40, "percent_of_modes": [0, 1, 3, 8, 5, 8, 7, 10, 5, 5, 3, 7, 3, 5, 7, 7, 4, 3, 4, 3]}, "mean_frequency_cm-1": 407, "mean_frequency_by_element_cm-1": {"Mn": 329, "Sn": 214, "O": 475}, "debye_temperature_of_the_mean_frequency_K": 782, "widest_gap_cm-1": 0, "zero_point_energy_meV_per_atom": 75.8, "vibrational_free_energy_meV_per_atom": {"50 K": 76, "100 K": 75, "200 K": 68, "298 K": 56, "600 K": -18, "1000 K": -170}, "vibrational_entropy_J_per_K_mol_atoms": {"50 K": 0.5, "100 K": 2.9, "200 K": 9.5, "298 K": 15.8, "600 K": 30.3, "1000 K": 42.3}, "isochoric_heat_capacity_J_per_K_mol_atoms": {"50 K": 1.6, "100 K": 5.9, "200 K": 13.5, "298 K": 17.9, "600 K": 22.7, "1000 K": 24.1}, "isochoric_specific_heat_at_298_K_J_per_g_K": 0.452, "mean_on_site_force_constant_N_per_m": {"Mn": 405, "Sn": 436, "O": 246}, "rms_displacement_along_one_axis_at_298_K_Å": {"Mn": 0.052, "Sn": 0.053, "O": 0.072}, "rms_displacement_along_one_axis_at_0_K_Å": {"Mn": 0.034, "Sn": 0.029, "O": 0.053}, "rms_displacement_by_axis_at_298_K_Å": {"Mn": {"a": 0.05, "b": 0.054, "c": 0.051}, "Sn": {"a": 0.058, "b": 0.056, "c": 0.045}, "O": {"a": 0.073, "b": 0.079, "c": 0.061}}}, "ground_state": {"method": "r²SCAN+U", "program": "dft", "energy_above_hull_meV_per_atom": 57, "magnetic_order": "antiferromagnetic"}, "notes_on_the_results": {"notes": ["For the interpolation, each force constant, apart from the dipoles' part, which is summed by Ewald's method, is shared among its pair's periodic images, with weights that fall as the seventh power of their distance, and the shares are then adjusted to meet Born and Huang's conditions of rotational invariance and zero stress. That leaves the modes at the superlattice's own wavevectors as they were calculated.", "Calculated apart, the lowest mode is 44 cm⁻¹ at q = (0, 1/3, 0), where the interpolation gives 49.", "The optical frequencies at Γ are without the shift of the longitudinal modes, which takes none above the highest.", "The zone's boundary is listed only where a wave doubles the cell. The softest mode there has 81% of its kinetic energy on Sn and 19% on O, and moves the atoms mostly along a. Sn moves furthest.", "The spectrum has no gap wider than 6 cm⁻¹.", "The forces are those of its calculated antiferromagnetic order at 0 K.", "The dispersion's lines are in the reciprocal axes of the conventional cell, and run from Γ up to the wave that doubles the primitive cell. A point with * is interpolated, which is least sure for the lowest branches, and can make a real mode imaginary, or an imaginary one real. At ζ = 0 the longitudinal modes have their shift for that direction. On a superlattice under 10 Å across, a low mode with * can be off by half or more, as one was in our test of HfVGe. The moments make some equivalent directions unlike. Each line is only one of those, and its indices don't say which.", "The remaining notes are on the crystal's structure and ground state.", "The crystal lies 57 meV per atom above another structure of this formula, one from our own calculations in space group Pbcn."]}, "run_times": {"this_property": ["r²SCAN+U single point, 85 runs (spin-polarised): from 6 s (12 atoms, 192 k-points) to 84 s (72 atoms, 30 k-points) on 16 vCPUs, summing to 34 min.", "r²SCAN+U single point (12 atoms, 180 k-points, spin-polarised): 17 s on 4 vCPUs (AMD EPYC).", "PBEsol+U single point, 3 runs (12 atoms, spin-polarised): from 7 s (72 k-points) to 15 s (288 k-points) on 4 vCPUs (AMD EPYC), summing to 36 s.", "PBEsol+U relaxation (12 atoms, 140 k-points, spin-polarised, 7 steps): 11 s on 16 vCPUs (AMD EPYC).", "PBEsol+U single point with band energies, 2 runs (12 atoms, 288 k-points, spin-polarised): 7 s (bands at 21 k-points) and 8 s (bands at 263 k-points) on 16 vCPUs (AMD EPYC).", "PBEsol+U single point with band energies (12 atoms, 288 k-points, bands at 10 k-points, spin-polarised): 13 s on 4 vCPUs (AMD EPYC).", "PBEsol+U DFPT permittivity and Born charges with their ground state (12 atoms, 180 k-points, further k-points of its own for the field's response, spin-polarised): 69 s on 16 vCPUs (AMD EPYC).", "phonopy, phonon spectrum and thermal properties from given force constants (6 atoms): 2 s on 4 vCPUs (AMD EPYC).", "phonopy, phonon spectrum and thermal properties from given force constants (6 atoms): 12 s on 1 vCPU (Intel Xeon).", "phonopy, phonon density of states from given force constants (6 atoms): 5 s on 1 vCPU (Intel Xeon).", "phonopy, phonon dispersion from given force constants (6 atoms): 1 s on 1 vCPU (Intel Xeon).", "Together these used 9.6 vCPU-hours."]}}